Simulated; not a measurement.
{"formula": "CaWO4", "space_group": "I4_1/a", "property": "point defect", "of": {"defect": "interstitial H"}, "method": {"name": "DD-RSH-CAM supercell at one k-point, with the atoms held where r²SCAN left them after a search in PBEsol, and corrected for its size", "program": "VASP 6.6.1, with our DFT code for the band gap and the permittivities, and pydefect 0.10.1 for the correction", "known_error": "Hydrogen's levels were 0.13 eV from measured ones on average in eight semiconductors, though in wide gaps it came out deep where a shallow state is also seen."}, "notes": ["Charges from +1 to −1 were calculated, in a supercell of 60 atoms whose images lie 10.0 Å apart. There, at one mean-value k-point, away from Γ, VASP relaxed twelve defect structures with PBEsol, and then, with r²SCAN, the best at each charge that the defect held. A relaxation stops, often at its first step in the second functional, once it is predicted to gain under 4 meV more in the first or 8 meV in the second, and that gain is counted. One that runs out of steps may have up to 50 meV left. The size correction (after Kumagai and Oba) uses a static permittivity of 9.3 to 10.9 by axis.", "Only its likeliest places were calculated, so a lower one may have been missed. Only the nearest neighbours are listed, so longer bonds may be left out.", "The remaining notes are on the crystal's structure and ground state.", "In a wide-gap oxide of Ti, V, Nb, Ta, Mo or W, the gap in r²SCAN is typically 0 to 15% below the measured edge of absorption, by our tests."], "caution": "Some of these results are doubtful; see the notes after them.", "structure": {"origin_choice": 2, "cell": {"a": 5.243, "c": 11.341}, "sites": [["Ca", "4a", 0, 0.25, 0.125], ["W", "4b", 0, 0.25, 0.625], ["O", "16f", 0.1535, 0.0087, 0.711]], "relaxed_in": "r²SCAN", "starting_structure": "a calculated one from the Materials Project"}, "values": {"host_band_gap_eV": 7.34, "stable_charges": [1, 0, -1], "transition_levels": [{"charges": "+1/0", "above_valence_band_eV": 4.96, "below_conduction_band_eV": 2.38}, {"charges": "0/-1", "above_valence_band_eV": 5.79, "below_conduction_band_eV": 1.55}]}, "ground_state": {"method": "r²SCAN", "program": "our DFT code", "energy_above_hull_meV_per_atom": 0, "magnetic_order": "none"}, "notes_on_the_results": {"notes": ["VASP then ran DD-RSH-CAM on three of the defect's structures and on the perfect cell, with the atoms held. Those are the states that were stable in r²SCAN or might become so, and the hybrid hasn't tested any other charge. The valence-band top is the perfect cell's highest level, moved by r²SCAN's step from its k-point to the true top, and the gap of 7.3 eV is DD-RSH-CAM's by our DFT code. These values leave out spin–orbit coupling, which narrows the ground state's gap by 0.04 eV. DD-RSH-CAM's share of exact exchange falls from 100% at short range to 28% at long range, which is the inverse of the crystal's electronic permittivity, and is half way between at 0.3 Å. Where a band edge is made of d levels whose shell isn't full, DD-RSH-CAM's gap can be far too wide: by 1 to 3 eV in the monoxides from MnO to NiO (Liu et al., 2020, J. Phys.: Condens. Matter 32, 015502). In our tests it is 0.7 eV too wide in TiO₂, whose shell is empty, and in LiCoO₂, whose cobalt has no moment, it is 6.5 eV where HSE06 gives 4.2.", "As the Fermi level rises through the gap, the defect's charge goes from +1 to 0, then −1. (+1/0) lies 4.96 eV above the valence-band top and 2.38 eV below the conduction-band bottom. (0/−1) lies 5.79 eV above the valence-band top and 1.55 eV below the conduction-band bottom.", "Counting from the valence-band top, the study from r²SCAN's energies, in HSE06's gap of 5.7 eV, has (+1/−1) at 4.18 eV. That puts (+1/−1) 1.50 eV below HSE06's conduction-band bottom.", "At a charge of +1, it has 1 O at 1.03 Å. At a charge of 0, with one unpaired electron and 88% of the atoms' spin on one W, it has 1 O at 0.99 Å. At a charge of −1, it has 1 W at 1.69 Å.", "At a charge of −1, DD-RSH-CAM leaves a force of 1.0 eV/Å, net of any in the perfect cell, on an atom, so that state might gain up to some tenths of an eV by relaxing.", "The remaining notes are on the crystal's structure and ground state.", "The crystal's relaxation began in space group C2/c with 12 atoms in the primitive cell, and ended within 0.03 Å of the higher symmetry of space group I4_1/a.", "An estimate puts this formula's other structure higher. It rests on a stored DFT result in our DFT code's r²SCAN+rVV10, shifted by a fit to the scale of our DFT code's r²SCAN. Only the shift depends on a structure that a learned potential relaxed."]}, "run_times": {"this_property": ["Our DFT code, r²SCAN DFPT permittivity and Born charges with their ground state (12 atoms, 60 k-points, 60-point k-mesh for the density and further k-points of its own for the field's response): 10 s on 16 vCPUs (AMD EPYC).", "Our DFT code, RPA@r²SCAN dielectric matrix at one q-point with its ground state (12 atoms, 6 k-points, 650 empty bands, 150 eV screening cutoff): 10 s on 16 vCPUs (AMD EPYC).", "Our DFT code, DD-RSH-CAM single point (12 atoms, 32 k-points): 19 s on 16 vCPUs (AMD EPYC).", "Our DFT code, DD-RSH-CAM's screened stand-in single point with band energies (12 atoms, 32 k-points, bands at 2 k-points): 36 s on 16 vCPUs (AMD EPYC).", "Our DFT code, r²SCAN single point, 2 runs (12 atoms): 8 s (60 k-points) and 14 s (245 k-points) on 4 vCPUs (AMD EPYC).", "Our DFT code, HSE06 single point with band energies (12 atoms, 32 k-points, bands at 2 k-points): 32 s on 16 vCPUs (AMD EPYC).", "Our DFT code, r²SCAN single point with band energies (12 atoms, 128 k-points, bands at 4 k-points): 10 s on 4 vCPUs (AMD EPYC).", "Our DFT code, r²SCAN DFPT Γ-point phonons, permittivity and Born charges with their ground state (12 atoms, 60 k-points, 60-point k-mesh for the density and further k-points of its own for the field's response): 18 s on 16 vCPUs (AMD EPYC).", "pydefect, finite-size charge corrections, 14 runs: 2 to 3 s each on 4 vCPUs (AMD EPYC), summing to 30 s.", "Its runs, timed or not, include those on the perfect crystal, and the semilocal search for the defect's structures."]}}